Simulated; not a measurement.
{"formula": "C16H12N2NiO5", "space_group": "P-1", "property": "magnetic ground state among collinear orders", "method": {"name": "r²SCAN+rVV10", "program": "dft", "known_error": "On insulators without a U in our tests, it told rightly whether a magnet has a net moment or is an antiferromagnet in 124 of 135, missed measured ordered moments by 0.4 μB on average, and gave an order to 9 of 22 that really have none. Its competing phases and elements may have used any of our builds. Put on one zero, their energies agreed within 0.13 meV per atom in nine of ten, but about one magnetic run in fifty ended in another state."}, "notes": ["The moments are spins alone, and a site's is that within a sphere whose radius is about 0.4 of its atom's shortest bond.", "A label such as N1 counts that element's sites, in the structure's order.", "Without a U, the gap in r²SCAN+rVV10 of a compound with moments on an open d shell can be several times too narrow."], "caution": "Some of these results are doubtful; see the notes after them.", "values": {"magnetic_order": "antiferromagnetic", "kind_of_order_is_decided_in_this_method": false, "net_moment_μB_per_formula_unit": 0.0, "site_moments_μB": {"N1": [0.04, -0.04], "N2": [0.04, -0.04], "Ni": [1.64, -1.64], "O3": [0.04, -0.04], "O4": [0.04, -0.04], "O5": [0.04, -0.04]}, "list_of_orders": [{"order": "the ground state's order (spins opposed in all of the Ni–Ni pairs at 5.22 Å, all at 6.81 Å, none at 7.72 Å and all at 7.79 Å)", "energy_meV_per_magnetic_atom": -0.4}, {"order": "spins opposed in all of the Ni–Ni pairs at 5.22 Å, none at 6.81 Å, none at 7.72 Å and none at 7.79 Å", "energy_meV_per_magnetic_atom": -0.4}, {"order": "spins opposed in all of the Ni–Ni pairs at 5.22 Å, all at 6.81 Å, none at 7.72 Å and none at 7.79 Å", "energy_meV_per_magnetic_atom": -0.3}, {"order": "spins opposed in all of the Ni–Ni pairs at 5.22 Å, none at 6.81 Å, none at 7.72 Å and all at 7.79 Å", "energy_meV_per_magnetic_atom": -0.3}, {"order": "parallel spins", "energy_meV_per_magnetic_atom": 0}]}, "structure": {"cell": {"a": 7.72, "b": 9.632, "c": 11.163, "alpha": 69.11, "beta": 70.83, "gamma": 91.36}, "sites": [["N", "2i", 0.0239, 0.184, 0.0713], ["N", "2i", 0.1465, 0.9531, 0.6577], ["H", "2i", 0.0155, 0.5672, 0.7372], ["H", "2i", 0.0404, 0.3363, 0.449], ["H", "2i", 0.0632, 0.3606, 0.8894], ["H", "2i", 0.1148, 0.4463, 0.1123], ["H", "2i", 0.1961, 0.6665, 0.3321], ["H", "2i", 0.281, 0.208, 0.3345], ["H", "2i", 0.3073, 0.2644, 0.7473], ["H", "2i", 0.3396, 0.9611, 0.4773], ["H", "2i", 0.3602, 0.7975, 0.0807], ["H", "2i", 0.4017, 0.0174, 0.8607], ["H", "2i", 0.3748, 0.3704, 0.5051], ["H", "2i", 0.3796, 0.3512, 0.0349], ["Ni", "2i", 0.1638, 0.7502, 0.7892], ["C", "2i", 0.0268, 0.8389, 0.3505], ["C", "2i", 0.0168, 0.0216, 0.7206], ["C", "2i", 0.0761, 0.0528, 0.1342], ["C", "2i", 0.0707, 0.2291, 0.5069], ["C", "2i", 0.1071, 0.2558, 0.9366], ["C", "2i", 0.1653, 0.7745, 0.2757], ["C", "2i", 0.2131, 0.9875, 0.0626], ["C", "2i", 0.2024, 0.1585, 0.4438], ["C", "2i", 0.2369, 0.0201, 0.5231], ["C", "2i", 0.255, 0.8462, 0.1375], ["C", "2i", 0.2461, 0.2005, 0.857], ["C", "2i", 0.2986, 0.0658, 0.9195], ["C", "2i", 0.3231, 0.5906, 0.6053], ["C", "2i", 0.37, 0.647, 0.9136], ["C", "2i", 0.4977, 0.5572, 0.5206], ["C", "2i", 0.4941, 0.4252, 0.0276], ["O", "2i", 0.0568, 0.3757, 0.2085], ["O", "2i", 0.1709, 0.51, 0.6386], ["O", "2i", 0.2179, 0.5683, 0.9378], ["O", "2i", 0.345, 0.7012, 0.6386], ["O", "2i", 0.4064, 0.7849, 0.8375]], "relaxed_in": "r²SCAN+rVV10", "starting_structure": "a measured one from the Crystallography Open Database"}, "ground_state": {"method": "r²SCAN+rVV10", "program": "dft", "energy_above_hull_meV_per_atom": 184}, "notes_on_the_results": {"notes": ["By their coarse meshes of k-points, the list's energies can be several meV off.", "The lowest orders that were compared lie within 1 meV per magnetic atom of each other, so in this method the crystal would order only below about 10 K, if at all, unless other pairs of spins couple more strongly.", "Its volume ends 6% smaller than in the measured structure from which it began. The calculation leaves out thermal and zero-point expansion.", "The magnetic order is undecided, since the lowest states are too close to rank with confidence. One of them has a net moment of 2.0 μB per formula unit, and the values are for another. Spins are opposed in all of the Ni–Ni pairs at 5.22 Å and in all at 6.81 Å. The spins form alternating (010) layers, 4.4 Å apart.", "This is the lowest state found from 17 collinear starts. The list's distances and energies, per Ni, are from rougher runs with fewer k-points, on the structure relaxed from parallel spins. With the full k-points, and relaxed only where that promised a gain, this state lies 0.4 meV per Ni below parallel spins. Relaxing this order promised next to no gain, so its structure is the one to which the parallel start relaxed. The gap depends on the order: in r²SCAN+rVV10 and on the same k-points, another state, with a net moment of 2.0 μB per formula unit, has a gap that is 0.08 eV narrower. The list leaves out further states, from −0.3 up."]}}